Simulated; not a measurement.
{"formula": "SrCuInS3", "space_group": "P2_1/m", "property": "point defect", "of": {"defect": "In vacancy"}, "method": {"name": "r²SCAN supercell at one k-point, searched from several starting structures in PBEsol, corrected for its size, and set against HSE06's band edges", "program": "VASP 6.6.1, with our DFT code for the band edges and the permittivity, and pydefect 0.10.1 for the correction"}, "notes": ["Charges from +1 to −3 were calculated, in a supercell of 48 atoms whose images lie 10.2 Å apart. There, at one mean-value k-point, away from Γ, VASP relaxed 34 defect structures with PBEsol, and then, with r²SCAN, the best at each charge that the defect held. A relaxation stops, often at its first step in the second functional, once it is predicted to gain under 4 meV more in the first or 8 meV in the second, and that gain is counted. One that runs out of steps may have up to 50 meV left. The size correction (after Kumagai and Oba) uses a static permittivity of 12 to 21 by axis.", "The remaining notes are on the crystal's structure and ground state.", "r²SCAN puts Cu's and Ag's filled d levels too high, so such a compound's gap is typically 0.6 to 1.1 eV too narrow, and can close."], "caution": "Some of these results are doubtful; see the notes after them.", "values": {"host_band_gap_eV": 1.67, "stable_charges": null, "transition_levels": [{"charges": "-2/-3", "above_valence_band_eV": null, "below_conduction_band_eV": null}], "formation_energy_with_fermi_level_at_valence_band_top_eV": {"+1": 2.35, "-2": null, "-3": 3.36}, "formation_energy_with_fermi_level_in_mid_gap_eV": 0.86, "growth_for_these_energies": {"favours_the_defect": "most", "chemical_potentials_from_elements_at_0_K_eV": {"In": -1.63}, "in_equilibrium_with": ["the phases into which the crystal would decompose, in its place", "solid SrS from the Materials Project", "solid CuInS₂ from the Materials Project", "solid Cu₂InS₃ from Alexandria", "solid SrIn₂S₄ from the Materials Project"]}, "opposite_growth": {"chemical_potentials_from_elements_at_0_K_eV": {"In": -0.56}, "in_equilibrium_with": ["the phases into which the crystal would decompose, in its place", "elemental Cu", "solid SrS from the Materials Project", "solid CuInS₂ from the Materials Project", "solid SrIn₂S₄ from the Materials Project"], "adds_to_formation_energy_eV": 1.07}}, "structure": {"cell": {"a": 8.117, "b": 3.914, "c": 8.478, "beta": 104.28}, "sites": [["Sr", "2e", 0.1881, 0.25, 0.2435], ["Cu", "2e", 0.0696, 0.25, 0.5795], ["In", "2e", 0.667, 0.25, 0.1561], ["S", "2e", 0.1117, 0.25, 0.8631], ["S", "2e", 0.56, 0.25, 0.8422], ["S", "2e", 0.7754, 0.25, 0.4702]], "relaxed_in": "r²SCAN", "starting_structure": "a calculated one from the Open Quantum Materials Database"}, "ground_state": {"method": "r²SCAN", "program": "our DFT code", "energy_above_hull_meV_per_atom": 48, "magnetic_order": "none"}, "notes_on_the_results": {"notes": ["Aligned by the mean electrostatic potential, HSE06's valence-band top lies 0.66 eV below r²SCAN's, and its conduction-band bottom 0.01 eV above r²SCAN's, whose gap is 1.00 eV with the supercell's settings. Unless it is said below, a deep level stays put while those edges move, so its depth changes by that edge's shift.", "At a charge of −3, its 6 nearest S (at first 2.59 to 2.69 Å away) move about 0.15 Å outwards. At a charge of +1, one Cu atom nearby moves 3.4 Å, into the empty site, and then has 4 S at 2.24 to 2.35 Å, and 3 atoms have between them formed 2 S–S bonds of 2.09 to 2.14 Å.", "At a charge of −1 it or the atoms near it can rearrange, but the best such structure that was found misses being stable by 0.07 eV where it comes nearest: one Cu atom nearby moves 1.0 Å towards the site, and then has 3 S at 2.20 to 2.32 Å, while one other Cu atom moves 0.9 Å towards the site, and two S have formed a bond of 2.22 Å.", "These energies put the crystal 48 meV per atom above its competing phases of other formulas, so it is taken as level with them, which narrows the chemical potentials' range or fixes them.", "At a charge of +1 at least one starting structure didn't settle, or rearranged the whole cell, and is left out. At a charge of −1 or above, the vacancy's holes can bond the anions around it in many ways. So further starting structures brought those anions together, or moved one towards the empty site. The most promising new structures, if any, were also relaxed in r²SCAN, and count where it finds them clearly lower. A still lower one isn't ruled out.", "These further numbers aren't settled. A state at a charge of −2 isn't counted, since a carrier might trap itself more deeply. If it is counted, then by r²SCAN's own states, at +1, 0, −1, −2 and −3, (0/−1) lies 0.07 eV inside the valence band, the metastable (−2/−3) lies 0.21 eV above the valence-band top and (+1/−3) lies 0.25 eV above the valence-band top. A carrier in a wide orbital is counted from its band edge there, and moves with it from r²SCAN to HSE06. The energy of a hole in a wide orbital depends on the cell. At its one k-point, the perfect crystal's highest filled level lies 0.25 eV below the valence-band top. At a charge of −2 the search for a trapped hole found one that is bound by 0.69 eV, but only 22% of it lies on its leading atom. The distortion that traps the hole costs 0.31 eV, so that its light would peak at 0.67 eV.", "With the Fermi level at the conduction-band bottom, Sr on In's site and a distant vacancy of Sr together cost 0.8 eV less, so there this vacancy may turn into such a pair. With the Fermi level at the conduction-band bottom, Cu on In's site and a distant vacancy of Cu together cost 0.7 eV less, so there this vacancy may turn into such a pair. Whether a charge more positive than −2 is stable isn't known, since that turns on an energy that this method can't give.", "These numbers aren't settled, and are only for information. The charges that came out stable are +1 and −3. With the Fermi level at the valence-band top, the formation energy came out at 2.92 eV at a charge of −1 and 3.11 eV or less at −2. A bound isn't a run's energy, but that of the next charge with a weakly bound carrier added. Counted from the valence-band top, the runs put the level (+1/−3) at 0.25 eV.", "With the Fermi level less than 0.55 eV below the conduction-band bottom its energy is below zero, so it would form until it had pushed the Fermi level back.", "The size correction reaches 1.9 eV, so the energy at a charge of −3 is less sure. At a charge of +1 it has in effect become Cu on In's site beside a vacancy of Cu. No barrier to that change was calculated, so a plain vacancy may persist, with other levels. Only the nearest neighbours are listed, so longer bonds may be left out."], "on_the_method": {"known_error": "This sort of defect wasn't checked systematically, but donors' levels deeper than 0.1 eV were 0.4 eV from measured ones on average, and anion vacancies' 0.6 eV; formation energies were 0.5 eV off for Schottky and Frenkel pairs, nearly all in halides, and a like calculation of neutral oxygen vacancies was 0.8 eV off."}}, "run_times": {"this_property": ["Our DFT code, r²SCAN single point (12 atoms, 36 k-points): 11 s on 4 vCPUs (Intel Xeon).", "Our DFT code, HSE06 single point with band energies (12 atoms, 70 k-points, bands at 1 k-point): 97 s on 16 vCPUs (AMD EPYC).", "Our DFT code, r²SCAN single point with band energies (12 atoms, 72 k-points, bands at 4 k-points): 20 s on 4 vCPUs (Intel Xeon).", "Our DFT code, r²SCAN DFPT Γ-point phonons, permittivity and Born charges with their ground state (12 atoms, 80 k-points, further k-points of its own for the field's response): 91 s on 16 vCPUs (Intel Xeon).", "pydefect, finite-size charge corrections, 43 runs: 2 to 3 s each on 4 vCPUs, summing to 99 s.", "Its runs, timed or not, include those on the perfect crystal, and any on an element, but not those behind its hull of competing phases."]}}